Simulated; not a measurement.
{"formula": "Ca2RhNbO6", "space_group": "P2_1/c", "property": "band gap", "method": {"name": "HSE06, without phonons or spin–orbit coupling, but for the values that name the coupling", "program": "dft"}, "notes": ["If this gap lies between the filled and the empty d levels of Rh, excitations within that shell can absorb light far below it.", "Coordinates of k are in the reciprocal axes of the conventional cell."], "values": {"band_gap_eV": 2.69, "gap_type": "indirect, but nearly direct", "valence_top_at": "zone-boundary point k = (0.5, 0.5, −0.5)", "conduction_bottom_at": "Γ", "least_direct_gap_eV": 2.7, "least_direct_gap_at": "Γ", "band_gap_with_spin_orbit_eV": 2.66}, "structure": {"cell": {"a": 5.419, "b": 5.578, "c": 9.404, "beta": 124.6}, "sites": [["Ca", "4e", 0.2341, 0.0534, 0.7476], ["Rh", "2a", 0, 0, 0], ["Nb", "2d", 0.5, 0, 0.5], ["O", "4e", 0.1598, 0.2, 0.455], ["O", "4e", 0.2523, 0.7093, 0.4504], ["O", "4e", 0.3456, 0.0276, 0.253]], "relaxed_in": "r²SCAN", "starting_structure": "a calculated one from the Alexandria database"}, "ground_state": {"method": "r²SCAN", "program": "dft", "energy_above_hull_meV_per_atom": 0, "band_gap_eV": 1.36, "magnetic_order": "none"}, "notes_on_the_results": {"notes": ["The gap with spin–orbit coupling is HSE06's, less the 0.03 eV that the coupling takes from the gap in r²SCAN on this structure."], "on_the_method": {"known_error": "In our tests on 13 compounds of Ru, Rh or Os without moments, to which it gave under 2.3 eV, HSE06's gap was always wider than the measured one, by 0.35 eV on average."}}, "run_times": {"this_property": ["HSE06 single point with band energies (20 atoms, 64 k-points, bands at 6 k-points): 39 s on 16 vCPUs (AMD EPYC).", "r²SCAN+SOC single point with band energies (20 atoms, 36 k-points, with a search for the band edges over many further k-points): 16 s on 16 vCPUs (AMD EPYC).", "Together these used 15 vCPU-minutes.", "Of these, the runs added for a study of the band edges with spin–orbit coupling (methods run: r²SCAN+SOC) used 4.3 vCPU-minutes.", "A calculation may also rest on runs that weren't added for it."]}}